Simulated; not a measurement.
{"fragment": "CH3CH(CH3)NCHCHNC(CH2)CH3", "formula": "C8H14N2", "face": "NiSi(111)", "about": "Part of a network of reactions for the thermal atomic layer deposition of NiSi on itself. The slab was cut from the crystal at rev-vdW-DF2's lattice (a = 5.156, b = 3.364, c = 5.600 Å), and is 8.2 Å thick, with its lowest 57% of atoms held and Ni and Si outermost. In rev-vdW-DF2 it had the lowest surface energy, by only 1 to 3%, of 39 endings of 9 low-index faces that aren't polar, each in its smallest cell, at chemical potentials midway between those of the film's equilibria with its two neighbouring solids. In rev-vdW-DF2's tests of this slab with Cl, CO and an adatom, a finer k-mesh than the energies' moved an energy of adsorption by up to 0.01 eV (0.8%), a wider cell (where the site was the same) by 0.009 eV (0.7%), and more held layers by 0.03 eV (2.3%), where the percentages are of those energies' mean size.", "method": "Plane-wave PAW DFT. rev-vdW-DF2 made the structures and vibrations, from starts that learned potentials proposed, and r²SCAN+rVV10, optB88-vdW and RPBE are single points on those structures. optB88-vdW is close kin to rev-vdW-DF2, so their agreement shows little, and RPBE has no dispersion, so it binds large fragments too weakly. A star marks what is adsorbed. Each fragment is alone in its cell on a clean face, where a film that grows is crowded and rough. Energies are electronic, with no zero-point energy unless they say so. The slab is Ni56Si64, with its lowest 68 atoms held, in a cell of 1.54 nm² by 25 Å, with a dipole correction. Its k-mesh is 2×2 shifted for structures and 3×3 shifted for energies, which are extrapolated from a Gaussian smearing of 0.2 eV. Each energy had a search for lower electronic states. rev-vdW-DF2's also tested for a magnet, and the other methods have spin only where it found one. Free molecules and solids were relaxed in rev-vdW-DF2 too, in cells and meshes of their own, and each method has one cutoff for them and the slab. Atoms count as bonded within 1.22 times the sum of their covalent radii plus 0.1 Å, and hollows of different stacking aren't told apart. Wavenumbers are with the slab held still, so by the reduced mass the stretch of a bond to one of its atoms is too low, by up to about half where that atom is much the lighter.", "search": "The learned potential PET-MAD relaxed 112 starts, which were made by docking it at random sites. It then tried 96 changes to the lowest. Another learned potential relaxed 144 more starts. DFT relaxed 4 of the proposed structures.", "known_errors": ["Against 9 binding energies of H, O and small molecules on Ru, Rh and Ir, derived from measurements, the mean absolute error was 0.33 eV (29% of the mean size) in rev-vdW-DF2, 0.49 (43%) in r²SCAN+rVV10, 0.33 (29%) in optB88-vdW and 0.29 (25%) in RPBE. In rev-vdW-DF2, all of them were too strong. RPBE's error is mostly that of NH₃ and two alkanes, which it binds too weakly or not at all. In rev-vdW-DF2, 7 differences between them of over 0.2 eV (0.61 on average) were 25% off, and 100% had the right sign. So rev-vdW-DF2 missed our pass mark (0.2 eV and 25%, with differences under 50% off and 85% right in sign). Trends between faces are barely tested. No measured case had a halogen, a precursor or a large ligand, or was on Mo or a compound.", "A random 75 early fragments were searched again, about three times as hard and from another seed. In rev-vdW-DF2 that found a state over 0.1 eV lower (3% of a mean formation energy) in 6 of them, by at most 0.8 eV. The larger ones among them had had about 50 to 65 starts on PET-MAD, where later ones have 112."], "first_starts_that_became_something_else_on_PET-MAD": {"cyclo[C(CH2)(CH3)N(CH(CH3)2)CHCHN]*": 1}, "adsorption_energy_eV": {"reaction": "CH3CH(CH3)NCHCHNC(CH2)CH3(g) → CH3CH(CH3)NCHCHNC(CH2)CH3*", "rev-vdW-DF2": -4.24, "r²SCAN+rVV10": -4.77, "optB88-vdW": -4.27, "RPBE": -2.12, "range": "2.65 eV, 69% of their mean size (0.53 eV without RPBE)", "signs": "agree"}, "formation_energy_eV": {"reaction": "8 CH4(g) + 2 NH3(g) → CH3CH(CH3)NCHCHNC(CH2)CH3* + 12 H2(g)", "rev-vdW-DF2": 5.38, "r²SCAN+rVV10": 6.1, "optB88-vdW": 5.21, "RPBE": 8.72, "range": "3.51 eV, 55% of their mean size (0.89 eV without RPBE)", "signs": "agree"}, "desorption": {"about": "Whole, by detailed balance with an ideal gas, assuming that every collision sticks with no barrier, on 15 sites a nm². It may react sooner. The adsorbate's atoms vibrate harmonically on a rigid slab, with imaginary modes and those under 50 cm⁻¹ raised to that, which understates the entropy of what is loosely bound.", "°C": [200, 300, 400], "rev-vdW-DF2_zero_point_change_on_adsorbing_eV": 0.07, "free_energy_of_adsorption_at_10_Pa_eV": {"rev-vdW-DF2": [-2.54, -2.19, -1.85], "r²SCAN+rVV10": [-3.07, -2.72, -2.37], "optB88-vdW": [-2.57, -2.22, -1.87], "RPBE": [-0.42, -0.07, 0.27]}, "log10_rate_constant_per_s": {"rev-vdW-DF2": [-23.2, -15.5, -10.1], "r²SCAN+rVV10": [-28.8, -20.1, -14.0], "optB88-vdW": [-23.5, -15.7, -10.3], "RPBE": [-0.6, 3.2, 5.8], "range": [28.2, 23.3, 19.8], "range_without_RPBE": [5.6, 4.6, 3.9]}}, "in_rev-vdW-DF2": {"bonded": "C to 1 Si (×2); N to 1 Si (×2)", "bonds_to_the_slab_Å": {"C1–Si(s)": [1.92], "C4–Si(s)": [2.0], "N9–Si(s)": [1.78], "N14–Si(s)": [1.77]}, "own_bonds_Å": {"C1–C4": 1.55, "C4–C5": 1.53, "C4–N9": 1.51, "N9–C10": 1.38, "C10–C12": 1.38, "C12–N14": 1.38, "N14–C15": 1.5, "C15–C17": 1.53, "C15–C21": 1.53}, "bader_charge_e": -2.39, "bader_charges_e": {"C1": -0.63, "C4": -0.23, "C5": 0.02, "N9": -1.4, "C10": 0.39, "C12": 0.39, "N14": -1.41, "C15": 0.31, "C17": 0.02, "C21": 0.02}, "work_function_eV": {"clean": 4.92, "with_it": 4.09}, "largest_move_of_a_slab_atom_Å": 0.34, "wavenumbers_cm-1": "39 55 83 119 166 171 174 212 223 230 250 278 340 344 364 383 409 434 463 509 561 602 631 667 710 726 813 850 865 898 901 922 968 988 1006 1039 1087 1111 1114 1124 1152 1163 1212 1281 1341 1346 1351 1364 1368 1395 1424 1426 1432 1433 1442 1448 1456 1520 2785 2914 2921 2938 2940 2970 2985 3004 3006 3006 3009 3014 3052 3115", "poses_and_their_eV_above_it_on_the_structures_mesh": [["C to 1 Si (×2); N to 1 Si (×2)", 0.0], ["C to 1 Si (×3); N to 1 Si (×2)", 0.2]], "structure_Å": "C1 0.00 0.00 1.69; H2 0.61 0.81 2.12; H3 0.01 -0.84 2.40; C4 -1.45 0.51 1.50; C5 -1.83 1.45 2.63; H6 -2.85 1.85 2.52; H7 -1.14 2.31 2.60; H8 -1.72 0.98 3.62; N9 -2.41 -0.64 1.30; C10 -3.40 -0.86 2.23; H11 -3.40 -0.13 3.05; C12 -4.40 -1.79 2.40; H13 -4.94 -1.60 3.33; N14 -4.84 -2.93 1.76; C15 -5.50 -3.93 2.66; H16 -5.83 -4.74 1.97; C17 -6.76 -3.40 3.34; H18 -7.29 -4.23 3.82; H19 -7.44 -2.93 2.61; H20 -6.53 -2.66 4.13; C21 -4.49 -4.53 3.63; H22 -3.63 -4.95 3.08; H23 -4.96 -5.33 4.22; H24 -4.11 -3.76 4.33; Si(s) 0.79 -0.48 0.00; Si(s) -1.67 1.47 -0.24; Si(s) -2.29 -1.42 -0.30; Si(s) -4.83 -3.36 0.04"}, "run_times": ["a search for a fragment's poses with the learned potential PET-MAD (144 atoms): 1,465 s on 16 vCPUs (AMD EPYC).", "relaxations with a learned potential, and not DFT (144 atoms): 42 s on one shared H100.", "rev-vdW-DF2 relaxation of a slab, 5 runs (120 to 144 atoms): 55 to 748 s each on 16 vCPUs (AMD EPYC, Intel Xeon).", "rev-vdW-DF2 single point on a slab, with a search for lower electronic states, 3 runs (120 to 144 atoms): 33 to 584 s each on 16 vCPUs (AMD EPYC).", "r²SCAN+rVV10 single point on a slab, with a search for lower electronic states, 2 runs (120 to 144 atoms): 256 to 370 s each on 16 vCPUs (AMD EPYC).", "optB88-vdW single point on a slab, with a search for lower electronic states, 2 runs (120 to 144 atoms): 83 to 115 s each on 16 vCPUs (AMD EPYC).", "RPBE single point on a slab, with a search for lower electronic states, 2 runs (120 to 144 atoms): 73 to 81 s each on 16 vCPUs (AMD EPYC, Intel Xeon).", "rev-vdW-DF2 force constants of an adsorbate by finite differences in the DFT code, 4 runs (144 atoms): 822 to 3,247 s each on 16 vCPUs (AMD EPYC, Intel Xeon)."]}